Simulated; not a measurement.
{"formula": "Li4RhTiO6", "space_group": "C2", "property": "relaxed structure and formation energy", "method": {"name": "r²SCAN", "program": "dft", "known_error": "On oxides and halides in our tests, it missed measured formation enthalpies by 0.07 eV per atom and volumes by 1% on average. Its competing phases and elements may have used any of our builds. Put on one zero, their energies agreed within 0.13 meV per atom in nine of ten, but about one magnetic run in fifty ended in another state."}, "notes": ["A learned potential took the relaxation's first steps, and DFT finished it. No distortion of lower symmetry was looked for, except any that an order of spins or orbitals brings, so the crystal may be unstable against one.", "The hull is built from a list of measured and predicted phases of these elements, in the same method. Most of those were relaxed by a learned potential and then loosely by DFT, which in a few left the potential's cell as it was.", "In our tests the cohesive energies of 22 transition metals missed by 0.4 eV per atom on average, and a compound carries its elements' errors in proportion.", "A label such as Li1 counts that element's sites, in the structure's order.", "The formation energy is relative to bcc Li, fcc Rh, ω-Ti (lower in r²SCAN than its usual form) and O₂ molecules.", "Our list of phases has no other structure of this formula, so none was compared.", "Its gap is called direct or indirect in the zone of the magnetic cell, which is twice as large as the crystal's primitive cell and folds its bands.", "The calculation leaves out spin–orbit coupling, which is strong on Rh, and can change or remove the moments, and with them the order and any gap.", "r²SCAN can choose the wrong magnetic order, or give one to a crystal that really has none."], "caution": "Some of these results are doubtful; see the notes after them.", "values": {"formation_energy_eV_per_atom": -2.211, "energy_above_hull_meV_per_atom": 17, "cohesive_energy_eV_per_atom": 5.0, "band_gap_eV": 0.25, "gap_is_direct": false, "least_direct_gap_eV": 0.26, "density_g_per_cm3": 4.31, "volume_Å3_per_atom": 8.82, "magnetic_order": "antiferromagnetic", "kind_of_order_is_decided_in_this_method": true, "net_moment_μB_per_formula_unit": 0.0, "dimensions_of_bonding": 3, "is_polar": true, "nearest_neighbours_Å": {"Ti–O": 1.93, "Rh–O": 1.97, "Li–O": 2.06}, "neighbours": {"Li1, Li2 and Li3": "6 O at 2.06 to 2.19 Å [LiO₆ octahedron, angles 83 to 98°]", "Li4": "6 O (2 at 2.08 and 4 at 2.09 Å) [LiO₆ octahedron, angles 85 to 94°]", "Rh": "6 O (2 at 1.97, 2 at 2.00 and 2 at 2.05 Å) [RhO₆ octahedron, angles 84 to 93°]", "Ti": "6 O (2 at 1.93 and 4 at 1.99 Å) [TiO₆ octahedron, angles 84 to 93°]", "O1, O2 and O3": "1 Ti at 1.93 to 1.99 Å, 1 Rh at 1.97 to 2.05 Å and 4 Li at 2.06 to 2.19 Å"}, "shortest_distances_of_other_pairs_Å": {"Li–Li": 2.78, "Li–Ti": 2.85, "Rh–Ti": 2.88, "Li–Rh": 2.89}, "lowest_mixture_of_other_formulas": [{"formula": "Li2RhO3", "space_group": "C2/m", "share_of_atoms": 0.5, "formation_energy_eV_per_atom": -1.586, "structure_is_from": "the Materials Project"}, {"formula": "Li2TiO3", "space_group": "C2/c", "share_of_atoms": 0.5, "formation_energy_eV_per_atom": -2.871, "structure_is_from": "the Materials Project"}], "energy_above_that_mixture_meV_per_atom": 17}, "structure": {"cell": {"a": 5.056, "b": 8.711, "c": 5.105, "beta": 109.79}, "sites": [["Li", "2a", 0, 0, 0], ["Li", "2a", 0, 0.3191, 0], ["Li", "2a", 0, 0.6717, 0], ["Li", "2b", 0, 0.1645, 0.5], ["Rh", "2b", 0, 0.8325, 0.5], ["Ti", "2b", 0, 0.4917, 0.5], ["O", "4c", 0.2275, 0.661, 0.7293], ["O", "4c", 0.2456, 0.4887, 0.2674], ["O", "4c", 0.2446, 0.3397, 0.7369]], "relaxed_in": "r²SCAN", "before_relaxation": {"source": "a calculated one from the Open Quantum Materials Database", "space_group": "C2", "cell": {"a": 5.047, "b": 8.734, "c": 5.093, "beta": 109.46}, "sites": [["Li", "2a", 0, 0, 0], ["Li", "2a", 0, 0.3196, 0], ["Li", "2a", 0, 0.6643, 0], ["Li", "2b", 0, 0.1609, 0.5], ["Rh", "2b", 0, 0.8279, 0.5], ["Ti", "2b", 0, 0.494, 0.5], ["O", "4c", 0.2342, 0.6579, 0.7378], ["O", "4c", 0.243, 0.49, 0.2647], ["O", "4c", 0.2473, 0.3355, 0.7356]]}}, "notes_on_the_results": {"notes": ["Through their 6 O, Li1 to Li3 each share edges with 8 Li, 2 Rh and 2 Ti, and corners with 2 Li (Li–O–Li 172 to 175°), 2 Rh and 2 Ti. Through its 6 O, Li4 shares edges with 6 Li, 3 Rh and 3 Ti, and corners with 6 Li (Li–O–Li 172 to 175°). Through its 6 O, Rh shares edges with 9 Li and 3 Ti, and corners with 6 Li. Through its 6 O, Ti shares edges with 9 Li and 3 Rh, and corners with 6 Li.", "Without a U, the gap in r²SCAN of a compound with moments on an open d shell can be several times too narrow."]}, "run_times": {"relaxation_and_ground_state": ["The learned potential PET-MAD, first guess at the structure, which DFT may not use (12 atoms): 11 s on 4 vCPUs (Intel Xeon).", "r²SCAN single point, 6 runs (12 atoms): from 7 s (192 k-points, light settings) to 21 s (192 k-points, spin-polarised, light settings) on 4 vCPUs (Intel Xeon), summing to 98 s.", "r²SCAN single point, 10 runs (spin-polarised): from 13 s (24 atoms, 96 k-points, light settings) to 57 s (12 atoms, 768 k-points) on 16 vCPUs (Intel Xeon), summing to 4.4 min.", "r²SCAN relaxation (12 atoms, 360 k-points, spin-polarised, 11 steps): 92 s on 16 vCPUs (Intel Xeon).", "r²SCAN single point with band energies, 2 runs (24 atoms, 384 k-points, spin-polarised): 46 s (bands at 21 k-points) and 64 s (bands at 181 k-points) on 16 vCPUs (Intel Xeon).", "Together these used 2.2 vCPU-hours."]}}